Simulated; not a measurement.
{"property": "XPS core-level shifts at a defect", "host": "wurtzite GaN", "formula": "GaN", "space_group": "P6_3mc", "defect": "As on a site of N next to an interstitial F", "symbol": "As_N–F_i(-1)", "charge": -1, "series": ["Core-level shifts of As in wurtzite GaN", "Core-level shifts of F in wurtzite GaN", "Core-level shifts of the host's atoms around a guest on a site of N next to an interstitial F in wurtzite GaN"], "method": "Every value is calculated by DFT, and not measured, in the plane-wave PAW program VASP 6.6.1. The cell has 156 sites, on a lattice from r²SCAN in our DFT code, with one mean-value k-point, a cutoff of 410 eV, a finer grid for the density than usual and the PAW files As_GW, F, Ga_d_GW and N. The start is the lowest state of this charge in an earlier search of many sites, shapes and spins, in r²SCAN and HSE06. Its relaxation is in the meta-GGA r²SCAN, as a closed shell. That state's bonds, charges and core levels are used to choose at most three atoms, within 5.5 Å of the defect. On that structure, r²SCAN, the screened hybrid HSE06 and the GGA PBEsol give each one's binding energy as the difference of two total energies (ΔSCF), without and with a whole core hole. Its electron leaves the cell, the valence electrons relax, and the atoms and the other core electrons are held. The hole has no spin, and there is no spin–orbit coupling. Such an energy holds a constant of the PAW file, so only its shift is given, from a reference in the same supercell. Our own code aligns each cell with the perfect one by its far atoms' core levels, and takes out the potential of a charged defect's images, as Kumagai and Oba's point charges (Phys. Rev. B 89, 195205) in the crystal's calculated static permittivity. Bader charges are from critic2, with the smooth valence density summed in the whole density's basins, so they can differ from all-electron ones. The warm-ups start from neutral atoms' density, which in a charged cell draws a harmless warning from VASP's mixer (BRMIX).", "definitions": "A positive shift is to a higher binding energy. It's that between two peaks of one sample, with one Fermi level, in the limit of few defects. A defect that moves the Fermi level also moves all the peaks together, which isn't counted. A charged defect's own potential is counted, with no screening by free carriers or by a nearby defect of the other sign. The initial-state part is from the Kohn–Sham core level in the ground state, and the screening part is the rest, which is negative where the electrons screen the hole better than at the reference. The final state is the one that an SCF with a closed shell reached, and there are no satellites, widths or intensities. Few atoms lie beside a dilute defect, so a shift doesn't show that its peak could be seen. A small v is a vacancy.", "lab_check": "This method missed its lab check, whose mark was a mean miss of 25%. On 36 shifts of a host's atom with one or two known bonds changed, r²SCAN's mean miss was 0.63 eV, or 56% of the measured shifts' mean size (59% in HSE06 and 52% in PBEsol). Of the 34 that were measured at 0.3 eV or more, it gave 33 the right sign and 1 almost no shift, but it gave the smaller shift of Si–H in silicon the wrong sign. All are lines of O, C, Si, Ge or As, so no metal's line was checked, and none was measured at a lone defect in a bulk crystal. They are of the same bond at a surface, at an interface or in a film, where its strain, screening and charge differ. Our shift was too large in 13 of the 14 where our defect was charged (mostly O–H), and too small in 15 of the 22 where it was neutral. On 6 shifts between two forms of a guest, mostly in heavily doped or implanted samples, r²SCAN's mean miss was 2.55 eV (89%), with every sign right. Most of that miss is from two shifts in SiO₂ between forms of opposite charge, which it made about 2.5 times too large.", "known_error": "In our tests in r²SCAN, a cell about twice as large moved 35 shifts at 16 charged defects by a mean 0.02 eV (1.5% of their mean size) and at most 0.08, and 12 shifts at 6 neutral ones by a mean 0.04 eV (6%) and at most 0.15, at a deep defect in silicon. A cutoff of 600 eV with harder PAW files for the light elements moved 20 shifts by a mean 0.01 eV (0.7%). Like atoms' core levels in the perfect cells differ by up to 0.04 eV, and mostly by under 0.01, so a shift of under 0.1 eV means little. Searching 61 defects again, with three times the random moves, found a lower state at 7 of their 183 stable charges (4%).", "notes": ["This PAW file for As freezes the shallow 3d shell that holds the hole, which can put its shifts off, above all beside O or F. "], "lines": [{"line": "As 3d", "atom": "As1", "which": "the defect's own As", "neighbours_in_r²SCAN": "4 Ga at 2.24 to 2.26 Å", "Bader_charge_in_r²SCAN_e": -0.94, "against": "the line of As_Ga(+2) in the same crystal", "shift_eV": {"r²SCAN": -5.39, "HSE06": -5.47, "PBEsol": -5.02}, "agreement_between_methods": "The three methods agree on the sign. They span 0.45 eV, or 9% of their mean size.", "parts_in_r²SCAN_eV": {"initial_state": -5.45, "screening": 0.06}, "alignment_and_images_included_in_r²SCAN_eV": -0.89, "reference_sites_in_r²SCAN": [{"neighbours": "4 N at 1.83 to 1.84 Å", "Bader_charge_e": 2.1}]}, {"line": "F 1s", "atom": "F2", "which": "the defect's own F", "neighbours_in_r²SCAN": "3 Ga at 1.87 to 2.00 Å and 4 N at 2.27 to 2.40 Å", "Bader_charge_in_r²SCAN_e": -0.84, "against": "the line of F_N(+2) in the same crystal", "shift_eV": {"r²SCAN": -3.16, "HSE06": -3.29, "PBEsol": -2.96}, "agreement_between_methods": "The three methods agree on the sign. They span 0.33 eV, or 11% of their mean size.", "parts_in_r²SCAN_eV": {"initial_state": -3.78, "screening": 0.62}, "alignment_and_images_included_in_r²SCAN_eV": -0.86, "reference_sites_in_r²SCAN": [{"neighbours": "4 Ga at 2.19 to 2.28 Å", "Bader_charge_e": -0.83}]}, {"line": "Ga 2p", "atom": "Ga3", "which": "the Ga whose bonds the defect changes most, or one of several such, which is on or near a site of its own, 1.9 Å from the nearest part of the defect", "neighbours_in_r²SCAN": "1 F at 1.87 Å, 3 N at 2.00 to 2.02 Å and 1 As at 2.24 Å", "Bader_charge_in_r²SCAN_e": 1.52, "against": "the line of Ga in the perfect crystal", "shift_eV": {"r²SCAN": -0.73, "HSE06": -0.75, "PBEsol": -0.73}, "agreement_between_methods": "The three methods agree on the sign. They span 0.02 eV, or 3% of their mean size.", "parts_in_r²SCAN_eV": {"initial_state": -0.63, "screening": -0.1}, "alignment_and_images_included_in_r²SCAN_eV": -0.21, "reference_sites_in_r²SCAN": [{"neighbours": "4 N at 1.95 Å", "Bader_charge_e": 1.61}]}], "structure_in_r²SCAN": {"shape": "One As lies on a 4-fold site of N, with 4 Ga at 2.24 to 2.26 Å. One F lies between the sites, with 3 Ga at 1.87 to 2.00 Å and 4 N at 2.27 to 2.40 Å. Those two atoms are 4.11 Å apart.", "largest_force_eV_per_Å": 0.02, "triplet_above_the_closed_shell_at_this_structure_and_k_point_eV": 2.91, "nearest_and_most_shifted_atoms": {"columns": "atom, x, y and z (Å from the defect's middle), Bader charge (e), and initial-state shift (eV; As 3d, F 1s, Ga 2p and N 1s) from its own site in the perfect crystal, or for one of the defect's own atoms from its reference", "rows": ["As1 -1.657 -0.954 -0.757 -0.94 -5.45", "F2 1.657 0.954 0.758 -0.84 -3.78", "Ga3 0.173 0.096 0.005 +1.52 -0.63", "Ga4 3.209 -0.002 -0.060 +1.68 -0.55", "Ga5 1.604 2.776 -0.062 +1.68 -0.56", "Ga6 -1.623 -3.058 0.034 +1.40 -0.14", "Ga7 -3.465 0.123 0.035 +1.41 -0.13", "Ga8 -1.612 -0.929 -3.015 +1.43 -0.16", "N9 3.273 -0.078 1.965 -1.58 -0.74", "N10 1.567 2.874 1.961 -1.58 -0.74", "N11 -0.077 -0.041 2.002 -1.59 -0.78", "N12 3.244 1.871 -0.784 -1.61 -0.78", "Ga13 3.143 1.817 2.512 +1.62 -0.30", "N14 -0.028 1.925 -0.768 -1.62 -0.84", "N15 1.656 -0.992 -0.771 -1.62 -0.82", "Ga16 1.586 -0.927 2.534 +1.61 -0.36"]}, "references": {"As_Ga(+2)": "One As lies on a 4-fold site of Ga, with 4 N at 1.83 to 1.84 Å.", "F_N(+2)": "One F lies on a 4-fold site of N, with 4 Ga at 2.19 to 2.28 Å."}, "primitive_cell_Å": ["3.1839 0.0000 0.0000", "-1.5920 2.7574 0.0000", "0.0000 0.0000 5.1846"], "supercell_matrix": [[3, -1, 1], [-2, -3, 2], [1, -2, -2]], "nearest_image_Å": 12.6}, "run_times": ["r²SCAN relaxation in VASP, with core levels and a triplet's single point, 3 runs (156 to 157 atoms): 820 to 1,610 s each on 16 vCPUs (AMD EPYC, Intel Xeon).", "r²SCAN relaxation of the perfect cell in VASP, with core levels (156 atoms): 701 s on 16 vCPUs (AMD EPYC).", "r²SCAN single point in VASP, and its Bader charges in critic2, 4 runs (156 to 157 atoms): 484 to 791 s each on 16 vCPUs (AMD EPYC, Intel Xeon).", "r²SCAN single points without a core hole and with each, in VASP, from a semilocal warm-up, 5 runs (156 to 157 atoms): 970 to 1,631 s each on 16 vCPUs (AMD EPYC, Intel Xeon).", "HSE06 single point without a core hole, in VASP, from a semilocal warm-up, 4 runs (156 to 157 atoms): 2,065 to 3,532 s each on 16 vCPUs (AMD EPYC, Intel Xeon).", "HSE06 single point with a core hole, in VASP, from a semilocal warm-up, 7 runs (156 to 157 atoms): 1,604 to 3,754 s each on 16 vCPUs (AMD EPYC, Intel Xeon).", "PBEsol single points without a core hole and with each, in VASP, from a semilocal warm-up, 5 runs (156 to 157 atoms): 443 to 1,359 s each on 16 vCPUs (AMD EPYC).", "PBEsol single point without a core hole, in VASP, from a semilocal warm-up (156 atoms): 181 s on 16 vCPUs (Intel Xeon)."]}